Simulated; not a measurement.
{"formula": "Gd2Pd2Cd", "space_group": "P4/mbm", "property": "altermagnetism and spin splitting", "method": {"name": "r²SCAN", "program": "dft", "known_error": "Its classing of a given order agreed with a second analysis for all 137 antiferromagnets in our tests, so it is as sure as the calculated order and structure."}, "notes": ["The remaining notes are on the crystal's structure and ground state.", "r²SCAN can choose the wrong magnetic order in a metal."], "values": {"is_altermagnet": false, "largest_spin_moment_within_a_sphere_μB": 7.1, "best_other_order_less_best_altermagnet_meV_per_magnetic_atom": -14}, "structure": {"cell": {"a": 7.688, "c": 3.787}, "sites": [["Gd", "4g", 0.1733, 0.6733, 0], ["Pd", "4h", 0.3716, 0.8716, 0.5], ["Cd", "2b", 0, 0, 0.5]], "relaxed_in": "r²SCAN", "starting_structure": "a calculated one from the Materials Project"}, "ground_state": {"method": "r²SCAN", "program": "dft", "energy_above_hull_meV_per_atom": 0, "magnetic_order": "antiferromagnetic"}, "notes_on_the_results": {"notes": ["In the calculated order, spins are opposed in all of the Gd–Gd pairs at 3.77 Å and in all at 3.79 Å. The real crystal's pattern can be another.", "It isn't an altermagnet, since a translation takes one spin's atoms to the other's, which makes the two spins' bands the same at every k-point. Of the orders that were searched, the best altermagnet lies 14 meV per Gd higher. That compares the best order of each sort on the structure and k-points of the search's rougher runs, and so leaves out what each gains by relaxing."]}}